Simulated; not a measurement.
{"formula": "Ni2TiIn", "space_group": "Fm-3m", "property": "the formation energy and the cohesive energy", "method": {"name": "the RPA on formation and cohesion, starting from the crystal as relaxed in r²SCAN", "program": "VASP 6.6.1", "as_run": ["VASP calculated the energy by the RPA, with exact exchange, on r²SCAN's orbitals, for the structure that r²SCAN relaxed, and moved no atom."], "by_quantity": ["formation energy: RPA; from hcp Ti and fcc In", "cohesive energy: RPA"], "in_general": "Exact exchange plus correlation in the random-phase approximation (RPA), on r²SCAN's orbitals, for the relaxed crystal, its elements and most free atoms, without vibrations. It takes metals and magnets. In our tests it missed 41 measured formation enthalpies by 0.05 eV per atom on average, and r²SCAN by 0.07. Twelve light insulators' cohesive energies were 0.1 to 0.4 eV per atom below the measurements in Goldzak et al. (2022). VASP gives the exchange and correlation energies. In a second check, our DFT code repeats them for the crystal and most elements, but no free atom. Our own scripts combine and extrapolate runs with several cutoffs, k-meshes, boxes and frozen cores.", "caveats": ["The error is judged from the changes with the k-mesh and from tests against a second program. The cohesive energy's error also has an allowance for the free atoms, which is largest, and partly a guess, for an open d shell. Both errors leave out the RPA's own error.", "The RPA's orbitals, r²SCAN's and not PBEsol's, were chosen here partly because they matched measured energies and volumes slightly better, in tests that may have included this crystal."]}, "notes": ["VASP calculated the energy by the RPA, with exact exchange, on r²SCAN's orbitals, for the structure that r²SCAN relaxed, and moved no atom.", "The exact exchange has a correction for the frozen outer core of In, from separate runs with and without those shells in the valence.", "The error is judged from the changes with the k-mesh and from tests against a second program. The cohesive energy's error also has an allowance for the free atoms, which is largest, and partly a guess, for an open d shell. Both errors leave out the RPA's own error. Between two forms of one formula the elements cancel, which usually leaves an error of 0.01 to 0.025 eV per atom. The calculations went as far as 125 k-points for Ni₂TiIn, with reduced cutoffs on the finest mesh."], "structure": {"cell": {"a": 6.067}, "sites": [["Ni", "8c", 0.25, 0.25, 0.25], ["Ti", "4a", 0, 0, 0], ["In", "4b", 0.5, 0.5, 0.5]], "relaxed_in": "r²SCAN", "starting_structure": "a calculated one from the Materials Project"}, "values": {"formation_energy_by_the_RPA_in_eV_per_atom": "-0.36 (from hcp Ti and fcc In)", "cohesive_energy_by_the_RPA_in_eV_per_atom": 4.26}, "notes_on_the_results": {"notes": ["Formation energy by the RPA: −0.36 ± 0.04 eV per atom, from ferromagnetic fcc Ni (space group Fm-3m), hcp Ti (space group P6_3/mmc) and fcc In (space group Fm-3m), whose energies were found beforehand. r²SCAN makes the moments of metallic Ni too large, so the magnetic part of its energy is the RPA's on PBEsol's orbitals, which in VASP changes the metal's energy by only 0.001 eV for each Ni atom. Solid Ni, Ti and In are as r²SCAN+rVV10 relaxed them.", "r²SCAN itself gives a formation energy of −0.369 eV per atom, from ω-Ti (space group P6/mmm, lower in r²SCAN than its usual form) and tetragonal In (space group I4/mmm).", "Cohesive energy by the RPA: 4.26 ± 0.34 eV per atom, from free atoms, without zero-point motion. For comparison, it gives 4.3 ± 0.6 for ferromagnetic fcc Ni, 4.6 ± 0.6 for hcp Ti and 2.47 for fcc In, in eV per atom.", "r²SCAN itself gives a cohesive energy of 4.47 eV per atom. On the same structure as the RPA, exact exchange alone gives −2.2 eV per atom, so that without correlation the crystal wouldn't be bound. All of these leave out spin–orbit coupling, which lowers a free atom of In, whose shell is open. That alone would make a measured cohesive energy lower, by up to about 0.11 eV per atom."], "on_the_method": {"uncertainty_of_the_calculation": {"formation energy": "0.04 eV per atom", "cohesive energy": "0.34 eV per atom"}}}, "run_times": {"this_calculation": ["Choice of k-meshes: 1 s on 4 vCPUs (AMD EPYC).", "VASP, r²SCAN ground state (4 atoms, 18×18×18 k-mesh): 1.7 min on 16 vCPUs (Intel Xeon).", "VASP, RPA@r²SCAN total energy with its ground state (4 atoms, 3×3×3 k-mesh, 460 eV cutoff, all bands, 307 eV response cutoff): 8.2 min on 16 vCPUs (Intel Xeon).", "VASP, EXX@r²SCAN energy with its ground state, 2 runs (4 atoms, 3×3×3 k-mesh): 30 to 34 s each on 16 vCPUs (Intel Xeon).", "VASP, RPA@r²SCAN total energy at reduced cutoffs with its ground state, 2 runs (4 atoms, 380 eV cutoff, bands to 220 eV, 150 eV response cutoff): 77 s (3×3×3 k-mesh) and 3.9 min (4×4×4 k-mesh) on 16 vCPUs (Intel Xeon).", "VASP, RPA@r²SCAN total energy at reduced cutoffs with its ground state (4 atoms, 5×5×5 k-mesh, 380 eV cutoff, bands to 220 eV, 150 eV response cutoff): 5.3 min on 32 vCPUs (Intel Xeon).", "Together these used 7.2 vCPU-hours."]}}